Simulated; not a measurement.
{"formula": "C10H14CuIS2", "space_group": "C2/m", "property": "relaxed structure and formation energy", "method": {"name": "r²SCAN+rVV10", "program": "dft", "known_error": "On molecular and organic crystals with hydrogen in our tests, none with a Hubbard U, it put 14 formation energies 0.1 eV per atom below their measured enthalpies, and made volumes 5% too small, on average. Its competing phases and elements may have used any of our builds. Put on one zero, their energies agreed within 0.13 meV per atom in nine of ten, but about one magnetic run in fifty ended in another state."}, "notes": ["The values with spin–orbit coupling rest on a further run, with no atom moved. All the others leave it out.", "The hull is built from a list of measured and predicted phases of these elements, in the same method. Most of those were relaxed by a learned potential and then loosely by DFT, which in a few left the potential's cell as it was.", "In our tests the cohesive energies of 22 transition metals missed by 0.4 eV per atom on average, and a compound carries its elements' errors in proportion.", "The formation energy leaves out zero-point energy, which matters with so much hydrogen.", "An organic compound can lie far above the hull and still keep, since its bonds change only over high barriers.", "The groups are judged by their atoms' distances, and leave out bonds to metals.", "A label such as C1 counts that element's sites, in the structure's order.", "Our list of phases has no other structure of this formula, so none was compared.", "r²SCAN binds monovalent Cu in halides too weakly against divalent Cu and the metal, by 0.3 to 0.5 eV for each Cu atom in our tests against measurement. So it makes the real CuCl, CuBr and CuI unstable, and halides with less Cu too stable.", "r²SCAN+rVV10 puts Cu's and Ag's filled d levels too high, so such a compound's gap is typically 0.6 to 1.1 eV too narrow, and can close."], "structure": {"cell": {"a": 8.584, "b": 21.054, "c": 7.306, "beta": 107.28}, "sites": [["Cu", "4g", 0, 0.0632, 0], ["C", "8j", 0.1523, 0.2532, 0.811], ["C", "8j", 0.1682, 0.3687, 0.3705], ["C", "8j", 0.1731, 0.1955, 0.9089], ["C", "8j", 0.2289, 0.3077, 0.9015], ["C", "8j", 0.2392, 0.0877, 0.724], ["H", "8j", 0.0742, 0.3963, 0.4075], ["H", "8j", 0.0767, 0.255, 0.663], ["H", "8j", 0.1085, 0.3307, 0.2734], ["H", "8j", 0.182, 0.4346, 0.1463], ["H", "8j", 0.1773, 0.0502, 0.6256], ["H", "8j", 0.213, 0.3528, 0.826], ["H", "8j", 0.2489, 0.3477, 0.501], ["S", "8j", 0.0717, 0.1271, 0.7863], ["I", "4i", 0.2539, 0, 0.2163]], "relaxed_in": "r²SCAN+rVV10", "before_relaxation": {"source": "a measured one from the Crystallography Open Database", "space_group": "C2/m", "cell": {"a": 8.792, "b": 21.509, "c": 7.436, "beta": 103.88}, "sites": [["Cu", "4g", 0, 0.0659, 0], ["C", "8j", 0.1573, 0.2557, 0.8198], ["C", "8j", 0.1702, 0.3714, 0.3857], ["C", "8j", 0.1785, 0.1978, 0.9086], ["C", "8j", 0.2279, 0.307, 0.9132], ["C", "8j", 0.2412, 0.091, 0.7247], ["H", "8j", 0.0945, 0.3974, 0.4233], ["H", "8j", 0.0962, 0.2593, 0.6994], ["H", "8j", 0.1174, 0.3378, 0.3112], ["H", "8j", 0.186, 0.423, 0.163], ["H", "8j", 0.1998, 0.0543, 0.6536], ["H", "8j", 0.2127, 0.3457, 0.8559], ["H", "8j", 0.2418, 0.3549, 0.4935], ["S", "8j", 0.0795, 0.1315, 0.7888], ["I", "4i", 0.2273, 0, 0.2114]]}}, "values": {"formation_energy_eV_per_atom": -0.09, "energy_above_hull_meV_per_atom": 94, "cohesive_energy_eV_per_atom": 4.43, "band_gap_eV": 2.17, "gap_is_direct": false, "least_direct_gap_eV": 2.21, "density_g_per_cm3": 2.05, "volume_Å3_per_atom": 11.26, "magnetic_order": "none", "formation_energy_with_spin_orbit_eV_per_atom": -0.089, "band_gap_with_spin_orbit_eV": 2.13, "least_direct_gap_with_spin_orbit_eV": 2.17, "covalent_groups_of_non_metals_per_formula_unit": {"C10H14S2": 1}, "dimensions_of_bonding": 2, "is_polar": false, "nearest_neighbours_Å": {"C–H": 1.08, "C–C": 1.39, "C–S": 1.78, "Cu–S": 2.28, "Cu–I": 2.64}, "neighbours": {"Cu": "2 S at 2.28 Å (108° apart), 2 I at 2.64 Å and 1 Cu at 2.66 Å [CuS₂I₂ tetrahedron, angles 103 to 119°]", "C1 and C4": "1 H at 1.08 to 1.09 Å and 2 C at 1.39 Å (C–C–C 120°)", "C2": "3 H at 1.09 Å and 1 C at 1.51 Å", "C3": "2 C at 1.39 Å (120° apart) and 1 S at 1.78 Å", "C5": "2 H at 1.09 Å (108° apart), 1 C at 1.51 Å and 1 S at 1.83 Å (C–C–S 113°)", "H1, H2, H3, H4, H5, H6 and H7": "1 C at 1.08 to 1.09 Å", "S": "2 C at 1.78 and 1.83 Å (101° apart) and 1 Cu at 2.28 Å", "I": "2 Cu at 2.64 Å (61° apart)"}, "lowest_mixture_of_other_formulas": [{"formula": "CH4", "space_group": "I-43m", "share_of_atoms": 0.625, "formation_energy_eV_per_atom": -0.258, "structure_is_from": "the Materials Project"}, {"formula": "C", "share_of_atoms": 0.232}, {"formula": "CuS2", "space_group": "Pnnm", "share_of_atoms": 0.107, "formation_energy_eV_per_atom": -0.214, "structure_is_from": "the Materials Project"}, {"formula": "I2", "share_of_atoms": 0.036}], "energy_above_that_mixture_meV_per_atom": 94}, "measured": ["Measured at 291 K: a = 8.792 Å, b = 21.509 Å, c = 7.436 Å and β = 103.88° (Zhang et al., CrystEngComm, 2011; COD 7205703). The relaxed volume is 7.6% smaller. In the measured cell, the relaxed fractional coordinates put every atom but H within 0.23 Å of its measured place, and every H within 0.32 Å. A measured place of H is often rough, above all where it was found with X-rays, which hardly see H and put it too near the atom that it is bonded to. One Cu atom's nearest Cu in the measured crystal lies at 2.83 Å, and in the relaxed one those two lie 2.66 Å apart. Either the calculation or the measurement may be at fault, since published coordinates are often much less sure than the cell."], "notes_on_the_results": {"notes": ["DFT reaches this structure both by itself and after a learned potential has taken the relaxation's first steps. No distortion of lower symmetry was looked for, except any that an order of spins or orbitals brings, so the crystal may be unstable against one.", "Its volume ends 8% smaller than in the measured structure from which it began. The calculation leaves out thermal and zero-point expansion.", "Through its 2 S and 2 I, Cu shares an edge with 1 Cu. That count leaves out C.", "The strongest bonds, judged by their lengths, form layers, and the shortest contact between those is H–H at 2.11 Å. Between atoms other than H it is C–S at 3.87 Å.", "The formation energy is relative to fcc Cu, graphite, H₂ molecules, orthorhombic S₈ and solid I₂.", "No moments survive from a start with parallel spins.", "The band gap is indirect, from a point near k = (0.33, 1, −0.47) to the zone-boundary point k = (0, 1, 0). The least direct gap lies at a point near k = (0.08, 1, −0.2). Here k is in the reciprocal axes of the conventional cell."]}, "run_times": {"relaxation_and_ground_state": ["The learned potential PET-MAD, first guess at the structure, which DFT may not use (56 atoms): 20 s on 4 vCPUs (Intel Xeon).", "r²SCAN+rVV10 single point, 3 runs (56 atoms): from 10 s (12 k-points) to 18 s (20 k-points, spin-polarised) on 16 vCPUs (AMD EPYC), summing to 46 s.", "r²SCAN+rVV10 relaxation, 5 runs (56 atoms): from 11 s (20 k-points, 2 steps) to 45 s (20 k-points, 14 steps) on 16 vCPUs (AMD EPYC), summing to 2.0 min.", "r²SCAN+rVV10 single point with band energies, 2 runs (56 atoms, 20 k-points): 14 s (bands at 27 k-points) and 21 s (bands at 59 k-points) on 16 vCPUs (AMD EPYC).", "r²SCAN+rVV10+SOC single point with band energies (56 atoms, 12 k-points, bands at 12 k-points): 28 s on 16 vCPUs (AMD EPYC).", "Together these used 62 vCPU-minutes."]}}